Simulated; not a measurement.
{"formula": "LiTl2PaSe4", "space_group": "P2/m", "property": "Bader charges", "method": {"name": "r²SCAN+rVV10, with Bader's analysis of the density", "program": "our DFT code", "known_error": "In our tests on over 100 crystals, our DFT code's and VASP's mean charges of an element differed by 0.01 e in the median, and by about 0.3 e at most, in perchlorates, where our DFT code's match a calculation with all the electrons."}, "notes": ["A Bader charge is not an oxidation state: in a salt it's usually smaller, and in an alloy it also counts how the atoms share the space.", "Our own script averages the atoms' charges, and gives any maximum of the density on a bond between two like atoms of a non-metal or metalloid to those atoms.", "The values leave out spin–orbit coupling.", "The remaining notes are on the crystal's structure and ground state.", "Few compounds of Pa have been made, so a missing competing phase is likelier than usual.", "Without spin–orbit coupling, a narrow gap in r²SCAN+rVV10 of a compound of Sb, Te, Hg or Tl can be too wide as well as too narrow.", "With spin–orbit coupling a gap in r²SCAN+rVV10 is usually too narrow, so it needn't be nearer the real one than the gap without."], "values": {"mean_charges_e": {"Li": 0.9, "Tl": 0.55, "Pa": 2.13, "Se": -1.04}, "mean_basin_volumes_Å3": {"Li": 4.1, "Tl": 30.0, "Pa": 20.2, "Se": 33.6}}, "structure": {"cell": {"a": 6.815, "b": 4.198, "c": 7.999, "beta": 106.97}, "sites": [["Li", "1a", 0, 0, 0], ["Tl", "1f", 0, 0.5, 0.5], ["Tl", "1g", 0.5, 0, 0.5], ["Pa", "1e", 0.5, 0.5, 0], ["Se", "2m", 0.2663, 0, 0.7993], ["Se", "2n", 0.2489, 0.5, 0.203]], "relaxed_in": "r²SCAN+rVV10", "starting_structure": "a calculated one from the Alexandria database"}, "ground_state": {"method": "r²SCAN+rVV10", "program": "our DFT code", "energy_above_hull_meV_per_atom": 0, "magnetic_order": "none"}, "run_times": {"this_property": ["Our DFT code, r²SCAN+rVV10 single point with Bader charges (8 atoms, 180 k-points): 42 s on 4 vCPUs (Intel Xeon)."]}}